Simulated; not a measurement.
{"material": "amorphous SiO₂/largely crystalline HfO₂ with an oxide layer of 75% La and 25% Ac", "family": "dipole layers between amorphous silica and largely crystalline hafnia", "design": {"dopant": "Ac", "codopant": "La", "share": 75}, "added_cations_1e14_per_cm2": {"Ac": 1.81, "La": 5.44}, "method": "Learned potentials made this structure. NEP89 quenched the two films, and PET-MAD relaxed them, and then, with every mass set to 25 u, melted the middle of the stack at 5000 K, held it at 3200 K for 4.5 ps, cooled it to 1400 K in 9 ps and then to 100 K, and relaxed it. r²SCAN at 500 eV (PAW, Γ point, dipole correction) then relaxed it for up to 12 steps, towards 0.12 eV/Å. Atoms tagged 0 stayed where the potentials put them, and those tagged 2 moved as one body. The undoped stacks' and crystalline oxides' values were calculated beforehand in the DFT code, with the same PAW files. A threshold shift is the vacuum step of a blank, which is the same stack with a layer of HfO₂, less this stack's.", "check_against_measurements": "This method missed its check: for six elements, differences between mean shifts were 0.32 V off, where 0.25 was allowed and predicting no change gives 0.44. That supports a large change's direction, and not its size. The other quantities are unchecked. No measured shift was compared for Ac.", "limits": "There is no silicon channel, gate metal or fixed charge, and the layer was put at the interface by hand. The potentials have no explicit long-range electrostatics. PET-MAD's energies favour large dipoles more than r²SCAN's do, so it probably exaggerates differences between layers. The slab's free faces can set its gap. The melt's height is fixed by an assumed volume for each oxide, which the added thickness mostly repeats.", "note": "This is one small glass. Its step scatters from glass to glass by 0.6 to 1.2 V, depending on the layer, so only the mean of many is a prediction. A state's shares are as the DFT code divides it among the atoms, and another division would give other shares.", "zero_of_the_shifts": "The blank only adds HfO₂ to HfO₂, which should shift nothing, yet its vacuum step lies 0.26 ± 0.05 V from that of the stack with no layer, for an unknown cause. So the zero of these shifts is unsure by about that much, and those from the blank were mostly more negative than the measured ones.", "threshold_shift_of_all_cells_V": {"mean": -0.598, "standard_error": 0.068, "cells": 128, "mean_from_the_stack_with_no_layer": -0.333}, "r2SCAN": {"vacuum_step_hafnia_less_silica_eV": -0.132, "slab_gap_eV": 3.975, "highest_filled_state_shares": {"Si": 0.0, "O": 0.91, "Hf": 0.03, "Ac": 0.0, "La": 0.06}, "lowest_empty_state_shares": {"Si": 0.23, "O": 0.52, "Hf": 0.0, "Ac": 0.0, "La": 0.24}, "threshold_shift_V": -2.01, "largest_force_left_eV_per_angstrom": 0.083, "dopants": {"Ac": {"effective_coordination_number": 6.77, "oxygen_bond_angstrom": 2.579, "share_of_its_oxygens_on_Si": 0.57, "share_of_its_oxygens_on_Hf": 0.43}, "La": {"effective_coordination_number": 4.81, "oxygen_bond_angstrom": 2.392, "share_of_its_oxygens_on_Si": 0.7, "share_of_its_oxygens_on_Hf": 0.26}}, "Si_O_Si_bridges": 41, "oxygens_on_one_Si": 14, "O_O_bonds": 0}, "structure_from_the_learned_potentials": {"cell_angstrom": [10.5, 10.5, 29.0], "elements": "Si Si O O O Si O Si Si O O Si O O Si O O O O O O Si O O Si Si Si Si O O O Si O O O O Si O Si O O O O O Si O O O Si O O Si O Si O O Si O O O Si O Si O O O O O Si O Si O Hf O Hf O O O O O O O O O Hf Hf Hf Hf O O O O O O O Hf Hf Hf O O O O O Hf Hf O O O O Hf O Hf O O O Hf O Hf Hf O Hf O O Hf O O O O Hf Hf Hf O Hf O O O O O Hf O Hf O O O O O O Ac O O O O La O Ac O O La La O La La La O", "tags": "11010011101110000100101101000010011000100000001101111100010111110011101111111111112121212122211211222122222122221212212212121221212111212111122211111111111111111111", "positions_angstrom": [[9.892, 4.103, 11.739], [5.75, 7.552, 9.372], [6.332, 1.3, 5.017], [4.579, 4.645, 14.246], [5.314, 8.679, 8.225], [4.929, 1.329, 5.871], [6.685, 2.123, 10.114], [0.542, 1.802, 10.003], [1.381, 7.809, 13.326], [9.841, 3.925, 6.744], [6.087, 4.68, 10.701], [9.267, 9.389, 13.131], [2.522, 3.384, 12.566], [1.359, 10.039, 5.264], [8.41, 9.022, 7.211], [3.289, 8.158, 5.444], [5.456, 6.79, 6.24], [10.229, 5.532, 10.945], [3.045, 9.826, 7.457], [9.927, 9.384, 6.782], [4.414, 6.586, 9.819], [8.284, 3.799, 7.206], [4.358, 2.315, 11.225], [0.414, 9.129, 13.382], [10.483, 0.13, 5.909], [0.794, 6.684, 10.498], [7.74, 1.018, 5.792], [6.879, 6.454, 6.935], [4.402, 2.863, 5.951], [0.426, 1.409, 6.779], [3.088, 0.918, 13.175], [3.821, 6.833, 6.223], [3.861, 0.31, 5.181], [7.231, 5.229, 14.278], [1.983, 1.429, 10.648], [8.003, 7.577, 6.606], [0.567, 2.962, 7.17], [3.082, 6.84, 7.702], [2.899, 1.94, 11.923], [7.867, 2.301, 6.778], [8.279, 9.181, 8.803], [9.19, 0.723, 5.038], [6.716, 6.516, 8.554], [3.444, 5.372, 5.597], [4.472, 10.071, 8.23], [1.948, 3.514, 6.596], [8.391, 8.105, 13.62], [4.607, 0.175, 9.744], [2.856, 9.693, 5.827], [1.962, 5.78, 9.716], [10.37, 2.673, 11.196], [3.354, 5.82, 8.85], [6.397, 8.052, 10.711], [7.234, 3.663, 10.195], [8.104, 3.951, 8.798], [0.556, 2.949, 8.789], [3.469, 4.04, 6.546], [1.601, 7.226, 11.801], [7.447, 10.14, 6.573], [9.071, 9.416, 11.474], [5.907, 4.939, 15.158], [2.83, 8.086, 13.918], [0.378, 5.112, 14.638], [9.767, 5.116, 15.772], [3.98, 4.497, 8.052], [5.157, 0.792, 7.405], [0.559, 6.712, 14.198], [10.29, 0.355, 9.655], [5.472, 1.193, 10.748], [7.414, 4.981, 6.51], [9.546, 9.386, 9.919], [0.024, 7.985, 9.825], [7.551, 6.404, 19.814], [9.286, 5.263, 20.128], [7.5, 1.218, 19.843], [6.002, 9.644, 15.24], [9.253, 0.046, 19.99], [5.733, 5.256, 19.748], [9.211, 7.795, 20.284], [0.598, 10.261, 18.249], [3.689, 4.995, 17.907], [9.203, 2.583, 20.329], [2.291, 9.509, 23.974], [5.827, 7.767, 20.314], [2.289, 2.824, 22.449], [2.184, 3.549, 18.346], [5.788, 8.073, 22.454], [9.324, 9.061, 18.601], [4.039, 6.67, 21.968], [5.862, 2.572, 20.238], [9.291, 9.505, 23.979], [7.539, 9.192, 22.162], [2.288, 1.448, 23.921], [0.555, 4.9, 18.288], [2.3, 5.188, 20.058], [4.041, 0.159, 23.546], [2.322, 9.054, 18.658], [9.295, 3.841, 18.679], [2.29, 6.699, 23.924], [0.54, 9.192, 22.158], [0.542, 6.671, 21.967], [7.359, 10.312, 18.219], [0.539, 3.942, 22.156], [5.789, 2.825, 22.449], [7.54, 0.158, 23.547], [2.287, 4.257, 23.975], [7.538, 6.672, 21.968], [2.316, 7.75, 20.281], [4.038, 1.421, 21.965], [7.54, 5.408, 23.547], [0.542, 1.42, 21.963], [9.29, 2.824, 22.448], [7.704, 5.101, 18.119], [5.791, 4.253, 23.978], [5.804, 0.01, 20.207], [4.039, 5.408, 23.549], [7.541, 1.42, 21.964], [5.763, 9.076, 18.785], [0.54, 5.408, 23.546], [9.29, 6.695, 23.921], [0.52, 1.145, 19.857], [4.04, 3.943, 22.16], [4.064, 7.681, 18.322], [9.29, 8.074, 22.453], [2.288, 0.036, 20.088], [4.043, 9.195, 22.157], [9.29, 1.444, 23.917], [2.227, 8.932, 16.58], [2.291, 8.075, 22.451], [4.063, 1.175, 19.845], [0.54, 0.159, 23.545], [7.53, 7.793, 18.287], [3.948, 6.269, 19.811], [2.102, 2.202, 16.613], [5.789, 9.502, 23.983], [4.104, 10.201, 18.368], [9.29, 4.255, 23.976], [2.252, 2.528, 20.152], [5.832, 3.757, 18.339], [7.57, 2.526, 18.235], [0.583, 6.32, 19.851], [5.791, 1.443, 23.916], [7.54, 3.943, 22.159], [5.787, 6.694, 23.924], [5.95, 0.341, 12.002], [0.261, 2.415, 18.339], [4.179, 2.527, 18.343], [8.207, 6.866, 15.963], [1.87, 4.703, 15.111], [5.686, 6.327, 16.004], [0.489, 7.726, 18.399], [5.883, 3.669, 16.212], [4.974, 9.201, 13.206], [9.249, 9.326, 16.514], [3.285, 6.709, 16.079], [8.285, 4.016, 11.461], [5.304, 6.867, 12.824], [7.52, 0.449, 15.864], [0.825, 10.444, 15.898], [9.013, 0.199, 14.026], [7.406, 6.462, 12.133], [3.316, 2.765, 14.914], [4.136, 5.108, 11.983], [10.294, 4.352, 13.276]]}, "structure_after_r2SCAN": {"cell_angstrom": [10.5, 10.5, 29.0], "elements": "Si Si O O O Si O Si Si O O Si O O Si O O O O O O Si O O Si Si Si Si O O O Si O O O O Si O Si O O O O O Si O O O Si O O Si O Si O O Si O O O Si O Si O O O O O Si O Si O Hf O Hf O O O O O O O O O Hf Hf Hf Hf O O O O O O O Hf Hf Hf O O O O O Hf Hf O O O O Hf O Hf O O O Hf O Hf Hf O Hf O O Hf O O O O Hf Hf Hf O Hf O O O O O Hf O Hf O O O O O O Ac O O O O La O Ac O O La La O La La La O", "tags": "11010011101110000100101101000010011000100000001101111100010111110011101111111111112121212122211211222122222122221212212212121221212111212111122211111111111111111111", "positions_angstrom": [[9.81, 3.928, 11.58], [5.72, 7.543, 9.363], [6.332, 1.3, 5.017], [4.351, 4.44, 14.071], [5.314, 8.679, 8.225], [4.929, 1.329, 5.871], [6.647, 2.028, 9.953], [0.534, 1.698, 9.908], [1.25, 7.549, 13.27], [9.841, 3.925, 6.744], [6.012, 4.573, 10.565], [9.188, 9.2, 13.019], [2.42, 3.147, 12.48], [1.359, 10.039, 5.264], [8.41, 9.022, 7.211], [3.289, 8.158, 5.444], [5.456, 6.79, 6.24], [10.1, 5.307, 10.676], [3.045, 9.826, 7.457], [9.927, 9.384, 6.782], [4.385, 6.585, 9.796], [8.284, 3.799, 7.206], [4.343, 2.267, 11.138], [0.309, 8.876, 13.329], [10.483, 0.13, 5.909], [0.662, 6.502, 10.37], [7.74, 1.018, 5.792], [6.879, 6.454, 6.935], [4.402, 2.863, 5.951], [0.426, 1.409, 6.779], [3.107, 0.658, 12.923], [3.821, 6.833, 6.223], [3.861, 0.31, 5.181], [7.052, 4.854, 13.983], [1.998, 1.325, 10.47], [8.003, 7.577, 6.606], [0.567, 2.962, 7.17], [3.082, 6.84, 7.702], [2.885, 1.775, 11.776], [7.867, 2.301, 6.778], [8.279, 9.181, 8.803], [9.19, 0.723, 5.038], [6.716, 6.516, 8.554], [3.444, 5.372, 5.597], [4.472, 10.071, 8.23], [1.948, 3.514, 6.596], [8.304, 7.896, 13.406], [4.576, 0.114, 9.753], [2.856, 9.693, 5.827], [1.93, 5.686, 9.643], [10.293, 2.469, 11.116], [3.339, 5.807, 8.836], [6.322, 8.064, 10.713], [7.172, 3.558, 10.116], [8.104, 3.951, 8.798], [0.556, 2.949, 8.789], [3.469, 4.04, 6.546], [1.334, 6.942, 11.757], [7.447, 10.14, 6.573], [9.102, 9.351, 11.382], [5.758, 4.584, 14.907], [2.766, 7.812, 13.651], [0.274, 4.805, 14.545], [9.553, 4.683, 15.553], [3.98, 4.497, 8.052], [5.157, 0.792, 7.405], [0.527, 6.45, 14.24], [10.332, 0.244, 9.523], [5.483, 1.147, 10.715], [7.414, 4.981, 6.51], [9.578, 9.301, 9.852], [-0.02, 7.852, 9.697], [7.243, 5.99, 19.433], [8.979, 4.866, 19.725], [7.188, 0.829, 19.451], [5.683, 9.523, 14.91], [8.927, -0.327, 19.65], [5.445, 4.853, 19.423], [8.896, 7.392, 19.924], [0.275, 9.842, 17.968], [3.524, 4.544, 17.579], [8.899, 2.199, 19.922], [1.967, 9.094, 23.574], [5.5, 7.362, 19.932], [1.965, 2.41, 22.049], [1.892, 3.185, 17.956], [5.464, 7.658, 22.054], [9.01, 8.687, 18.278], [3.715, 6.255, 21.568], [5.546, 2.191, 19.825], [8.966, 9.09, 23.579], [7.215, 8.777, 21.762], [1.964, 1.034, 23.521], [0.27, 4.469, 17.954], [2.017, 4.791, 19.648], [3.717, -0.256, 23.146], [2.01, 8.664, 18.277], [8.991, 3.445, 18.265], [1.965, 6.284, 23.524], [0.215, 8.777, 21.758], [0.218, 6.256, 21.567], [7.044, 9.919, 17.881], [0.215, 3.527, 21.756], [5.465, 2.41, 22.049], [7.216, -0.257, 23.147], [1.963, 3.842, 23.575], [7.214, 6.257, 21.568], [1.988, 7.34, 19.889], [3.714, 1.006, 21.565], [7.216, 4.994, 23.147], [0.218, 1.005, 21.563], [8.966, 2.409, 22.048], [7.381, 4.675, 17.765], [5.467, 3.838, 23.578], [5.483, -0.38, 19.838], [3.715, 4.994, 23.149], [7.217, 1.005, 21.564], [5.456, 8.686, 18.426], [0.216, 4.993, 23.146], [8.966, 6.28, 23.521], [0.202, 0.767, 19.466], [3.716, 3.528, 21.76], [3.761, 7.288, 17.958], [8.966, 7.659, 22.053], [1.992, -0.341, 19.707], [3.718, 8.78, 21.757], [8.965, 1.029, 23.517], [1.911, 8.623, 16.241], [1.966, 7.66, 22.051], [3.751, 0.767, 19.429], [0.216, -0.256, 23.145], [7.229, 7.402, 17.938], [3.664, 5.87, 19.434], [1.826, 1.802, 16.253], [5.465, 9.088, 23.583], [3.8, 9.794, 17.989], [8.966, 3.84, 23.576], [1.935, 2.148, 19.726], [5.506, 3.387, 17.986], [7.278, 2.088, 17.804], [0.276, 5.92, 19.462], [5.466, 1.028, 23.516], [7.216, 3.528, 21.759], [5.463, 6.279, 23.524], [5.994, 0.347, 11.972], [-0.076, 1.975, 17.887], [3.906, 2.074, 17.883], [8.079, 6.563, 15.708], [1.72, 4.336, 15.072], [5.608, 5.913, 15.833], [0.13, 7.302, 18.009], [5.664, 3.2, 15.815], [4.832, 9.049, 12.874], [8.928, 9.002, 16.231], [3.17, 6.398, 15.728], [8.198, 3.819, 11.398], [5.193, 6.629, 12.665], [7.261, 0.262, 15.625], [0.513, 10.266, 15.662], [8.95, 0.015, 13.901], [7.28, 6.245, 12.004], [3.3, 2.401, 14.791], [3.988, 4.911, 11.854], [10.277, 4.236, 13.071]]}, "run_times": ["melt and quench of 2 cells with the learned potential PET-MAD, 64 runs (164 atoms): 1,995 to 6,386 s each on 4 vCPUs (AMD EPYC, Intel Xeon).", "r²SCAN relaxation, 128 runs (164 atoms): 280 to 3,078 s each on 16 vCPUs (AMD EPYC, Intel Xeon).", "HSE06 single point, 4 runs (164 atoms): 790 to 1,304 s each on 16 vCPUs (AMD EPYC, Intel Xeon)."]}